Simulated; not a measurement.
{"formula": "Ru7IrO16", "space_group": "Immm", "property": "surface energy and work function", "of": {"face": "(0 1 0)", "termination": "4 O, with Ru7IrO8 at 1.24 Å beneath it as cut"}, "method": {"name": "r²SCAN on a slab", "program": "dft", "known_error": "In our r²SCAN tests on four faces of Fe and Ni, work functions were 0.25 to 1.0 eV too low, and Fe's mean surface energy matched measurement; other magnets' are untested."}, "notes": ["Those differ slightly, which adds to the error of any difference between the runs, and can by itself fail a check.", "The slab was started in the crystal's magnetic order, and no other was tried at the face.", "The surface stress is rough: in our test on one face of a metal, it went from 0.8 to 1.9 N/m with the mesh and the thickness.", "The moments are sizes, for each element's outermost atoms, however deep those lie. Each is within a sphere whose radius is about 0.4 of its atom's shortest bond, so a change in that bond at the face changes the value by that alone.", "The cut breaks 10.1 Ru–O (1.93 to 1.94 Å) bonds per nm², for the two new faces together.", "The slab is bare and stoichiometric. A learned potential (PET-OMat) chose its cut and starting positions, from which r²SCAN relaxed it. A reconstruction may have been missed, and no other thickness was tried.", "The values leave out spin–orbit coupling.", "The remaining notes are on the crystal's structure and ground state.", "Without a U, r²SCAN can turn an insulating oxide or halide with moments into a metal.", "The magnetic orders were compared without spin–orbit coupling, which is strong on Ru, and can change which is lowest.", "r²SCAN can give a metal moments that are too large, or that the real one lacks, and can choose the wrong order."], "structure": {"cell": {"a": 6.351, "b": 6.353, "c": 12.48}, "sites": [["Ru", "2a", 0, 0, 0], ["Ru", "4i", 0, 0, 0.2495], ["Ru", "4j", 0.5, 0, 0.1246], ["Ru", "4j", 0.5, 0, 0.3746], ["Ir", "2c", 0.5, 0.5, 0], ["O", "4e", 0.3042, 0, 0], ["O", "4f", 0.1944, 0.5, 0], ["O", "8l", 0, 0.1956, 0.1251], ["O", "8l", 0, 0.1943, 0.3746], ["O", "8m", 0.3055, 0, 0.2497]], "relaxed_in": "r²SCAN", "starting_structure": "an ordered model of a disordered alloy, made by putting other elements into a structure from the Materials Project or the Crystallography Open Database and relaxing it with the learned potential PET-OMat", "slab": {"atoms": 96, "thickness_A": 12.7, "surface_cell": {"a": 6.35, "b": 12.48, "gamma": 90.0}}}, "values": {"surface_energy_J_per_m2": 1.32, "work_function_eV": 5.66, "tensile_surface_stress_averaged_over_directions_N_per_m": 1.3, "outer_atoms_move_out_from_slab_middle_A": {"O": 0.01}, "moment_within_spheres_of_topmost_atoms_μB": {"Ru": {"least": 0.59, "greatest": 1.09}}, "their_moment_within_spheres_in_the_crystal_μB": {"Ru": 0.69}}, "ground_state": {"method": "r²SCAN", "program": "dft", "energy_above_hull_meV_per_atom": 0, "magnetic_order": "ferrimagnetic"}, "run_times": {"this_property": ["The learned potential PET-OMat, first guess at the structure, which DFT may not use (24 atoms): 9 s on 4 vCPUs (AMD EPYC).", "The learned potential PET-OMat, screening and relaxations of candidate slabs, 3 runs (at most 96 atoms): from 78 s (1 face) to 5.6 min (12 faces) on 16 vCPUs (AMD EPYC), summing to 10 min.", "r²SCAN relaxation in a fixed cell, 4 runs (spin-polarised, cell with vacuum): from 1.7 min (48 atoms, 36 k-points, 5 steps) to 3.5 min (96 atoms, 18 k-points, 6 steps) on 16 vCPUs (AMD EPYC), summing to 10 min.", "r²SCAN single point, 2 runs (spin-polarised, cell with vacuum): 8.9 min (48 atoms, 81 k-points) and 20 min (96 atoms, 45 k-points) on 16 vCPUs (AMD EPYC).", "r²SCAN single point (96 atoms, 40 k-points, spin-polarised, cell with vacuum): 16 min on 32 vCPUs (AMD EPYC).", "r²SCAN single point, 6 runs (spin-polarised): from 1.7 min (24 atoms, 972 k-points) to 7.3 min (48 atoms, 480 k-points) on 16 vCPUs, summing to 20 min.", "r²SCAN single point, 2 runs (96 atoms, 40 k-points, spin-polarised, cell with vacuum): 6.8 to 13 min each on 32 vCPUs.", "r²SCAN relaxation in a fixed cell, 3 runs (96 atoms, 20 k-points, spin-polarised, cell with vacuum): from 76 min (6 steps) to 86 min (8 steps) on 16 vCPUs (AMD EPYC), summing to 4.1 h.", "Together these used 103 vCPU-hours.", "These runs were for 7 cuts of its faces together."]}}